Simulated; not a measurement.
{"formula": "FeGe", "space_group": "P2_13", "property": "thermal expansion", "method": {"name": "the quasi-harmonic approximation to first order (Grüneisen's relation), by finite displacements in r²SCAN", "program": "The DFT code for the forces and stresses, with our own scripts for the phonons and their sums", "known_error": "In our test of r²SCAN on 24 metals, mostly elements, the mean coefficient near 300 K was typically 10% from the measured one, and nine in ten were within 27%."}, "notes": ["The phonons are frozen waves at 2 special wavevectors, in supercells of up to 16 atoms, with the crystal pulled and pushed by up to 0.8%.", "The modes and the stiffness are kept as at 0 K, so above 300 K a real crystal's coefficient usually rises further than these do.", "The full quasi-harmonic approximation, which lets the crystal soften as it swells, is no surer than the first order. Here the full approximation takes each frequency as a straight line in the strain. In our test on seven cubic crystals, a fifth to a third of its rise over the first-order value came from that simplification.", "In our test, a finer set of wavevectors typically moved the Grüneisen parameter of a group of modes by under 0.1, but by up to 0.4, and its mean frequency by up to 6%.", "The listed modes are at the volume of 0 K, and their Grüneisen parameters are for pressure from all sides. A single mode's is less sure than a group's, above all at a low frequency.", "Left out are defects, melting and other changes of phase, and any anharmonicity beyond the modes' shift with strain.", "The spins are held in their order of 0 K at every temperature, so the change of volume as that order is lost, as in Invar, is left out too, as is their heat capacity.", "In our test of r²SCAN on magnetic metals, the mean coefficient was 1% too high for Fe, 18% too high for Co, 19% too low for Ni (against values from memory), and 2.4 times the measured one for Cr, which is near its Néel point.", "A mean coefficient is over the directions, and at one temperature unless a range is named. The bulk moduli are Reuss's bound. Those at 0 and 300 K are the static lattice's at those temperatures' volumes, so they have only the softening that comes from swelling. The modes are grouped by frequency, and their Grüneisen parameters are weighted by heat capacity. Those, the thermal pressures and any compliances are at the volume of 0 K with zero-point motion, and the mean coefficient is the thermal pressure over three times the modulus there.", "The remaining notes are on the crystal's structure and ground state.", "A real form can lie above another if it is made at high pressure or temperature. DFT can also misrank two forms, as r²SCAN puts rutile above anatase, and hcp Co above bcc.", "r²SCAN puts the magnetic metals Cr, Fe and Co too low in energy beside many of their compounds, so one that has been made can seem unstable, most of all where that element is among its competing phases.", "r²SCAN can give a metal moments that are too large, or that the real one lacks, and can choose the wrong order."], "caution": "The crystal's structure or ground state is in some doubt; see the notes after the results.", "structure": {"cell": {"a": 4.723}, "sites": [["Fe", "4a", 0.1146, 0.1146, 0.1146], ["Ge", "4a", 0.4074, 0.4074, 0.4074]], "relaxed_in": "r²SCAN", "starting_structure": "a measured one from the Crystallography Open Database"}, "values": {"mean_linear_expansion_at_300_K_1e-6_per_K": 18.6, "mean_linear_expansion_by_temperature_1e-6_per_K": {"100 K": 12.0, "200 K": 17.2, "300 K": 18.6, "400 K": 19.1, "500 K": 19.4, "700 K": 19.7, "1000 K": null, "1300 K": null}, "mean_linear_expansion_from_300_to_1000_K_1e-6_per_K": null, "fully_quasi_harmonic_expansion_at_300_K_1e-6_per_K": 20, "electrons_part_of_expansion_1e-6_per_K": 0.1, "mean_gruneisen_parameter_at_300_K": 1.95, "mean_frequency_by_third_of_the_modes_cm-1": {"lowest": 112, "middle": 173, "highest": 247}, "gruneisen_parameter_by_third_of_the_modes": {"lowest": 2.1, "middle": 2.0, "highest": 1.8}, "part_of_mean_expansion_by_third_of_the_modes_1e-6_per_K": {"lowest": 6.8, "middle": 6.2, "highest": 5.5}, "thermal_pressure_at_300_K_MPa_per_K": 5.8, "zero_point_swelling_percent_of_volume": 0.74, "volume_at_300_K_Å3_per_atom": 13.42, "density_at_300_K_g_per_cm3": 7.95, "static_bulk_modulus_GPa": 106, "bulk_modulus_at_0_K_GPa": 104, "bulk_modulus_at_300_K_GPa": 100, "heat_capacity_at_constant_pressure_at_300_K_J_per_K_mol_atoms": 24.4, "specific_heat_at_300_K_J_per_g_K": 0.381, "electrons_part_of_heat_capacity_J_per_K_mol_atoms": 0.3, "calculated_wavevectors": [{"at": "X", "percent_of_zone": 50.0, "modes_as_cm-1_and_gruneisen_parameter": [[86, 2.3], [86, 2.3], [97, 1.6], [97, 1.6], [111, 2.3], [111, 2.3], [143, 2.0], [143, 2.0], [148, 1.9], [148, 1.9], [157, 1.7], [157, 1.7], [187, 2.2], [187, 2.2], [203, 1.92], [203, 1.92], [220, 1.82], [220, 1.82], [231, 2.1], [231, 2.1], [269, 1.78], [269, 1.78], [274, 1.81], [274, 1.81]]}, {"at": "M", "percent_of_zone": 50.0, "modes_as_cm-1_and_gruneisen_parameter": [[98, 2.6], [98, 2.6], [111, 1.7], [111, 1.7], [113, 2.1], [113, 2.1], [133, 2.0], [133, 2.0], [148, 1.7], [148, 1.7], [161, 1.8], [161, 1.8], [182, 2.09], [182, 2.09], [201, 2.36], [201, 2.36], [215, 1.81], [215, 1.81], [222, 1.87], [222, 1.87], [269, 1.83], [269, 1.83], [278, 1.74], [278, 1.74]]}]}, "measured": ["The measured bulk modulus is 130 GPa, at 295 K, by x-ray diffraction under pressure, on a powder (Wilhelm et al., arXiv:cond-mat/0703031, 2007).", "The measured heat capacity is 25.85 J/(K·mol of atoms), at 298 K, by heat-pulse calorimetry (Wilhelm et al., arXiv:1610.00862, 2016).", "A measured heat capacity also includes any share of the spins.", "Measured: bulk modulus 130 GPa (cubic B20, 295 K, high-pressure synchrotron powder diffraction).", "Measured: bulk modulus 147 GPa (cubic B20, 82 K, high-pressure synchrotron powder diffraction).", "Measured: heat capacity 51.7 J/(mol K), or 25.85 J/(K·mol of atoms) (cubic B20, single crystal, 298 K, heat-pulse calorimetry).", "Measured: heat capacity 51.7 J/(mol K) (cubic B20, single crystal, 298 K, heat-pulse calorimetry).", "Measured: volume 12.89 Å³/atom (diffraction)."], "ground_state": {"method": "r²SCAN", "program": "dft", "energy_above_hull_meV_per_atom": 164, "magnetic_order": "antiferromagnetic"}, "notes_on_the_results": {"notes": ["The wavevectors were chosen by the learned potential PET-OMat, which gives 18.9 × 10⁻⁶/K for the mean coefficient at 300 K, on a structure that the potential relaxed and DFT didn't. In our tests such a set typically missed a denser one's mean coefficient by 1%, and one time in ten by 4%.", "By 1000 K its mean length has changed by over 1.7%, beyond which this first-order theory isn't trusted. At face value, and if the crystal stays solid, its mean coefficients in 10⁻⁶/K are 19.9 at 1000 K, 20.0 at 1300 K and an average of 19.5 from 300 to 1000 K, none of which is counted as a result.", "No mode at these wavevectors has a negative Grüneisen parameter.", "In DFT the crystal has no imaginary mode at the wavevectors that were calculated for these numbers, near the volume that zero-point motion gives it. The electrons are smeared by 0.25 eV, which can hide an instability that comes from states near the Fermi level. The crystal is stable throughout the zone in the learned potential PET-OMat, on a structure that the potential relaxed and DFT didn't.", "A separate calculation of its harmonic spectrum, by frozen waves, found no imaginary mode at its own wavevectors.", "The remaining notes are on the crystal's structure and ground state.", "Another structure of this formula, one from the Materials Project in space group P6/mmm, lies 105 meV per atom below the crystal.", "In its magnetic order, a distortion strains the crystal by up to 1.7% and shifts atoms by up to 0.09 Å, which is averaged out in the structure that is given."]}, "run_times": {"this_property": ["The learned potential PET-OMat, relaxation, and quasi-harmonic phonons in supercells (8-atom unit cell): 59 s on 4 vCPUs (AMD EPYC).", "r²SCAN single point, 46 runs (spin-polarised): from 29 s (16 atoms, 128 k-points) to 92 s (8 atoms, 896 k-points) on 16 vCPUs, summing to 30 min.", "Together these used 8.0 vCPU-hours."]}}